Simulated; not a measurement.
{"formula": "GdCoAl5", "space_group": "P4/mmm", "property": "optical response and colour of a metal", "method": {"name": "r²SCAN", "program": "dft", "known_error": "In our tests on 21 metals, its reflectance near 633 nm missed the measured one by 4 percentage points in the median, but by 19 to 28 in copper, TiN and AuAl₂, and in an earlier test by 38 in VN."}, "notes": ["The spectrum is that of independent particles, without local fields or spin–orbit coupling. The free electrons' damping isn't calculated, but taken as 0.1 eV. The transitions between bands are smeared by 0.1 eV, and their lifetimes, which would smooth peaks and dips, are left out.", "A reflectance is a flat surface's at normal incidence, and the colour is that of its mirror reflection in daylight. They and ε are means over polarisations. The film is free-standing and has that mean ε, and the sunlight is AM1.5G. The sphere is far smaller than the wavelength, and a value for a range is a mean over photon energy. The dip is the lowest clear local minimum from 390 to 750 nm, and its place is only rough.", "These are the figures of the magnetic order that is given, and can change much with that order. The plasma energy and colour can be far off if the moments are false. r²SCAN misplaces the f levels of Gd, so the transitions from or to them are unreliable.", "The lowest plasmon is taken as the first energy at which ε₁ rises through zero with an ε₂ under 2, or under 5 if that zero is sharp. The strongest peak of energy loss can lie far higher. Over 8 eV ε₁ often grazes zero, so the plasmon can be many eV wide, and another zero could have counted. Its energy hasn't been tested against measurement.", "The remaining notes are on the crystal's structure and ground state.", "r²SCAN puts the magnetic metals Cr, Fe and Co too low in energy beside many of their compounds, so one that has been made can seem unstable, most of all where that element is among its competing phases.", "r²SCAN can choose the wrong magnetic order in a metal."], "values": {"unscreened_plasma_energy_of_free_electrons_eV": 3.72, "polarisation_of_plasmon_and_onset": "across c", "lowest_plasmon_eV": 15.85, "interband_onset_eV": null, "reflectance_percent": {"450 nm": 54, "550 nm": 49, "633 nm": 47, "650 nm": 48}, "permittivity_at_633_nm": {"ε1": 5.7, "ε2": 18}, "dip_in_reflectance": {"wavelength_nm": 610, "reflectance_percent": 46}, "interband_ε2": {"0.5 eV": 52, "0.75 eV": 30, "1 eV": 21, "1.25 eV": 19, "1.5 eV": 20, "2 eV": 18, "3 eV": 17, "5 eV": 11}, "colour_CIELAB": {"L*": 75, "a*": 0, "b*": -5, "C*": 5}, "sunlight_absorbed_by_an_opaque_piece_percent": 46, "daylight_through_a_10_nm_film_percent": 22, "width_of_hyperbolic_range_eV": null, "absorption_of_a_small_sphere_in_water_um2_per_um3": {"400 to 700 nm": 12, "700 to 1350 nm": 6.2}, "mean_interband_ε2_from_800_to_2500_nm": 25}, "structure": {"cell": {"a": 4.189, "c": 6.851}, "sites": [["Gd", "1a", 0, 0, 0], ["Co", "1b", 0, 0, 0.5], ["Al", "1c", 0.5, 0.5, 0], ["Al", "4i", 0, 0.5, 0.3129]], "relaxed_in": "r²SCAN", "starting_structure": "a calculated one from the Alexandria database"}, "ground_state": {"method": "r²SCAN", "program": "dft", "energy_above_hull_meV_per_atom": 21, "magnetic_order": "antiferromagnetic"}, "notes_on_the_results": {"notes": ["The free electrons' plasma energy is 3.72 eV (4.2 across c and 2.5 along c). The plasmon is given for light polarised across c, where the crystal conducts best. That polarisation's ε₁ first rises through zero at 1.26 eV, but with an ε₂ of 17 that is too damped to count as a plasmon. The lowest zero that is sharp, or has little loss, is the plasmon at 15.85 eV.", "Up to 8 eV, the mean ε₂ of the transitions between bands has a local peak of 22 at 2.6 eV. For light polarised across c, the ε₂ of the transitions between bands is already over 1 at 0.3 eV, the lowest energy that is looked at, so no onset is given. A clear window, in which it stays under 1 just above the plasmon, is looked for only where the plasmon lies under 5 eV.", "At 633 nm, by axis, ε is 4.2 + 14i across c and 8.7 + 26i along c. Depending on the polarisation, the reflectance runs from 41 to 54%, a contrast of 13 points.", "The absorption of a small sphere of it in water has no strong, clear peak between 0.5 and 5 eV, but rises to 51 μm² per μm³ by 5 eV. The sphere's plasmon needs ε₁ near −3.5 and a small ε₂.", "From 0.41 eV to 1.44 eV, ε₁ is negative for one polarisation and positive for another, and that is the widest of several such stretches. But to count as hyperbolic it has to be larger in size than ε₂ in both, and no such range is 0.05 eV wide. Within that stretch it comes nearest at 0.64 eV, where ε is −48 + 45i across c and 22 + 30i along c.", "The order of its spins splits polarisations that the structure makes alike, so its contrast between polarisations and any hyperbolic range may owe something to that order, and aren't given as values."]}, "run_times": {"this_property": ["r²SCAN single point with independent-particle optics (14 atoms, 360 k-points, 180-point k-mesh for the optics, 158 bands, k·p interpolation between the k-points, spin-polarised): 69 s on 16 vCPUs (Intel Xeon)."]}}